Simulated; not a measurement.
{"formula": "Zr2TaAlB8", "space_group": "P6/mmm", "property": "Bader charges", "method": {"name": "r²SCAN, with Bader's analysis of the density", "program": "our DFT code", "known_error": "In our tests on over 100 crystals, our DFT code's and VASP's mean charges of an element differed by 0.01 e in the median, and by about 0.3 e at most, in perchlorates, where our DFT code's match a calculation with all the electrons."}, "notes": ["Sites are numbered by element in the order of the structure's list, and are given only where an element's atoms differ by 0.05 e or more.", "A Bader charge is not an oxidation state: in a salt it's usually smaller, and in an alloy it also counts how the atoms share the space.", "Our own script averages the atoms' charges, and gives any maximum of the density on a bond between two like atoms of a non-metal or metalloid to those atoms.", "Electrons between the atoms, as in an electride, count as an atom's unless the density has a maximum there.", "The values leave out spin–orbit coupling."], "structure": {"cell": {"a": 3.096, "c": 13.783}, "sites": [["Zr", "2e", 0, 0, 0.2473], ["Ta", "1a", 0, 0, 0], ["Al", "1b", 0, 0, 0.5], ["B", "4h", "1/3", "2/3", 0.1196], ["B", "4h", "1/3", "2/3", 0.3838]], "relaxed_in": "r²SCAN", "starting_structure": "a calculated one, made by putting other elements into a structure from the Materials Project or the Crystallography Open Database and relaxing it with the learned potential PET-OMat"}, "values": {"mean_charges_e": {"Zr": 1.57, "Ta": 1.57, "Al": 2.35, "B": -0.88}, "charges_of_unlike_sites_e": {"B1": -0.8, "B2": -0.96}, "mean_basin_volumes_Å3": {"Zr": 11.9, "Ta": 11.3, "Al": 4.3, "B": 9.4}}, "ground_state": {"method": "r²SCAN", "program": "our DFT code", "energy_above_hull_meV_per_atom": 52, "magnetic_order": "none"}, "run_times": {"this_property": ["Our DFT code, r²SCAN single point with Bader charges (12 atoms, 1,024 k-points): 25 s on 4 vCPUs (AMD EPYC)."]}}